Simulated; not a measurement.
{"formula": "Pt2SnSe6", "space_group": "C2/m", "property": "surface energy and band edges", "of": {"face": "(2 0 -1)", "termination": "Se, with 2 Se at 0.15 Å beneath it as cut"}, "method": {"name": "r²SCAN+rVV10 on a slab, with HSE06 for the band edges that are marked so", "program": "dft", "known_error": "In our tests on ten faces, ionisation energies were on average 0.4 eV off in HSE06 and 0.8 in r²SCAN, and up to 1.1 and 1.7 too low (MgO), and seven faces' affinities 0.3 and 0.4 eV off on average, and up to 0.9 and 1.2; the surface energy is untested."}, "notes": ["Layers, chains or molecules can stay where the learned potential left them, with forces under the limit, so the outer atoms' moves are unsure.", "The cut breaks no bond between nearest neighbours.", "The slab is bare and stoichiometric. A learned potential (PET-OMat) chose its cut and starting positions, from which r²SCAN+rVV10 relaxed it, with its middle held. A reconstruction may have been missed.", "The values leave out spin–orbit coupling."], "caution": "The crystal's structure or ground state is in some doubt; see the notes after the results.", "structure": {"cell": {"a": 11.86, "b": 3.745, "c": 10.378, "beta": 113.6}, "sites": [["Pt", "4i", 0.3312, 0, 0.6642], ["Sn", "2a", 0, 0, 0], ["Se", "4i", 0.0136, 0, 0.2655], ["Se", "4i", 0.3229, 0, 0.4195], ["Se", "4i", 0.3217, 0, 0.9018]], "relaxed_in": "r²SCAN+rVV10", "starting_structure": "a guess, made by putting other elements into another crystal's structure, and relaxing or resizing it with learned potentials", "slab": {"atoms": 36, "thickness_A": 23.3, "surface_cell": {"a": 3.75, "b": 9.85, "gamma": 79.0}}}, "values": {"surface_energy_J_per_m2": 0.18, "cleavage_energy_meV_per_A2": 22.3, "ionisation_energy_eV": 5.46, "electron_affinity_eV": 4.78, "ionisation_energy_hse06_eV": 5.55, "electron_affinity_hse06_eV": 4.55, "gap_at_face_eV": 0.68, "tensile_surface_stress_averaged_over_directions_N_per_m": 0.2, "outer_atoms_move_out_from_slab_middle_A": {"Se": 0.01}}, "ground_state": {"method": "r²SCAN+rVV10", "program": "dft", "energy_above_hull_meV_per_atom": 1, "magnetic_order": "none"}, "notes_on_the_results": {"notes": ["The remaining notes are on the crystal's structure and ground state.", "At its size, the gap in r²SCAN+rVV10 is typically 20 to 40% too narrow, by our tests, and can be under half the real one."]}, "run_times": {"this_property": ["The learned potential PET-OMat, first guess at the structure, which DFT may not use (9 atoms): 8 s on 4 vCPUs (AMD EPYC).", "The learned potential PET-OMat, screening and relaxations of candidate slabs (at most 128 atoms, 15 faces): 3.2 min on 16 vCPUs (AMD EPYC).", "r²SCAN+rVV10 relaxation in a fixed cell, 2 runs (18 k-points, cell with vacuum): 30 s (36 atoms, 2 steps) and 32 s (27 atoms, 6 steps) on 16 vCPUs (AMD EPYC).", "r²SCAN+rVV10 single point, 2 runs (24 k-points, cell with vacuum): 34 s (27 atoms) and 35 s (36 atoms) on 16 vCPUs (AMD EPYC).", "r²SCAN+rVV10 single point, 2 runs: 27 s (9 atoms, 144 k-points) and 33 s (27 atoms, 10 k-points, cell with vacuum) on 4 vCPUs (AMD EPYC).", "r²SCAN+rVV10 single point with band energies (36 atoms, 24 k-points, bands at 24 k-points, cell with vacuum): 51 s on 16 vCPUs (AMD EPYC).", "r²SCAN+rVV10 single point with band energies, 2 runs (9 atoms, bands at 1 k-point): 15 s (100 k-points) and 16 s (120 k-points) on 4 vCPUs (AMD EPYC).", "HSE06 single point with band energies (9 atoms, 100 k-points, bands at 8 k-points): 85 s on 16 vCPUs (AMD EPYC).", "HSE06 single point (9 atoms, 100 k-points): 3.0 min on 16 vCPUs (AMD EPYC).", "HSE06 single point (27 atoms, 10 k-points, cell with vacuum): 69 s on 16 vCPUs (AMD EPYC).", "Together these used 3.2 vCPU-hours."]}}